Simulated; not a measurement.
{"formula": "BSeF", "space_group": "Pm", "property": "refractive index and optical absorption", "method": {"name": "r²SCAN+rVV10 by independent particles, moved to HSE06's gap, without excitons, local fields, phonons or spin–orbit coupling", "program": "dft", "known_error": "In our tests on 54 crystals with direct gaps over 1.2 eV, it missed the refractive index measured below the gap by 3% on average, while Abbe numbers were about a quarter too high, and absorption near the edge was often only half the measured."}, "notes": ["Local fields would lower the index and the absorption most for light polarised perpendicular to its layers. In our tests on four layered semiconductors, that index less the one within the layers was 0.2 to 0.6 too high, so a large birefringence may be half the real one, and a small one many times too small or of the wrong sign.", "The remaining notes are on the crystal's structure and ground state.", "The gap in r²SCAN+rVV10 is typically 20 to 30% too narrow, by our tests."], "caution": "The crystal's structure or ground state is in some doubt; see the notes after the results.", "structure": {"cell": {"a": 4.684, "b": 3.29, "c": 6.113, "beta": 103.75}, "sites": [["B", "1a", 0, 0, 0], ["B", "1b", 0.415, 0.5, 0.724], ["Se", "1a", 0.1279, 0, 0.695], ["Se", "1b", 0.7317, 0.5, 0.03], ["F", "1a", 0.2321, 0, 0.1806], ["F", "1b", 0.5364, 0.5, 0.5447]], "relaxed_in": "r²SCAN+rVV10", "starting_structure": "a calculated one from the Alexandria database"}, "values": {"refractive_index_at_long_wavelengths": 2.11, "electronic_permittivity": 4.44, "refractive_index_at_589_nm": 2.17, "refractive_index_at_589_nm_by_polarisation": {"perpendicular to the ab plane": 1.96, "along a": 2.13, "along b": 2.38}, "birefringence_at_long_wavelengths": 0.368, "birefringence_at_589_nm": 0.421, "abbe_number": 26, "onset_of_direct_absorption_at_1_per_μm_eV": 5.23, "onset_above_band_gap_eV": 0.85, "onset_of_direct_absorption_at_10_per_μm_eV": 5.37, "direct_absorption_at_589_nm_per_μm": 0, "efficiency_of_an_ideal_solar_cell_0.5_μm_thick_by_direct_absorption_percent": 0.0}, "ground_state": {"method": "r²SCAN+rVV10", "program": "dft", "energy_above_hull_meV_per_atom": 32, "magnetic_order": "none"}, "notes_on_the_results": {"notes": ["Every transition is moved up by 0.63 eV, which makes the least direct gap 4.43 eV, as in HSE06. The band gap in HSE06 is 4.38 eV, and without phonons nothing is absorbed between the two.", "The transition across r²SCAN+rVV10's least direct gap, at Γ, is forbidden or nearly so: its Kane energy 2|p|²/m is under 0.01 eV. The first transition at that point whose mean Kane energy is 1 eV or more lies 0.93 eV higher.", "Direct absorption that is under 1 per μm, but can still matter in a thick piece, begins at the least direct gap of 4.43 eV.", "Some polarisation reaches 1 per μm at 5.19 eV, and at 5.34 eV all of them do, a spread of 0.15 eV. The first polarisation lies along a and the last nearly perpendicular to the ab plane, 86° apart.", "Up to 11 eV, the mean ε₂, smoothed by 0.1 eV, has peaks of 5.3 at 6.0 eV, 10 at 6.8 eV and 9.2 at 7.9 eV.", "The onsets share the error of HSE06's gap. In our tests on crystals other than halides to which it gave 4 to 6 eV, HSE06 missed 14 measured band gaps by 0.4 eV on average, nearly always too narrow, and 28 edges of absorption by as much, either way.", "The remaining notes are on the crystal's structure and ground state.", "The crystal's relaxation moved far from the starting structure."]}, "run_times": {"this_property": ["HSE06 single point with band energies (6 atoms, 48 k-points, bands at 3 k-points): 7 s on 16 vCPUs (AMD EPYC).", "r²SCAN+rVV10 single point with independent-particle optics (6 atoms, 168 k-points, 46 bands, k·p interpolation between the k-points): 32 s on 4 vCPUs (AMD EPYC).", "r²SCAN+rVV10 single point with independent-particle optics (6 atoms, 168 k-points, 1 k-point for the optics, 12 empty bands): 13 s on 4 vCPUs (AMD EPYC).", "Together these used 4.9 vCPU-minutes."]}}